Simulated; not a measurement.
{"subject": "3C-SiC with O on 6.25% of the Si sites (3.0×10²¹ cm⁻³)", "series": ["Dopants on 6.25% of the Si sites of 3C-SiC (3.0×10²¹ cm⁻³)", "O on Si in 3C-SiC"], "host": {"name": "3C-SiC", "space_group": "F-43m", "conventional_vectors_ang": {"a": [4.357, 0.0, 0.0], "b": [0.0, 0.0, 4.357], "c": [0.0, -4.357, 0.0]}, "about": "Its lattice was relaxed beforehand in our DFT code, with r²SCAN.", "conduction_edge_at": "X", "valence_edge_at": "Γ"}, "cell": {"about": "One neutral dopant in a periodic cell with the undoped lattice, so the dopants form an ordered array, all of them substitutional, with no pairs, clusters or compensating defects. It doesn't show whether so much can be dissolved, or how much of it would be active in a real sample. In particular, one neutral dopant can't form a negative DX centre by taking another's electron.", "formula": "Si15C16O", "nearest_dopants_apart_ang": 7.5, "vectors_ang": [[-4.357, 4.357, 4.357], [4.357, -4.357, 4.357], [4.357, 4.357, -4.357]]}, "structure": {"method": "r²SCAN in VASP 6.6.1 (our patched build), on a k-mesh of 4×4×4, shifted off Γ, with our own optimiser. PBEsol first relaxed 6 starts with no symmetry in a cell of 64 atoms: the dopant on its site, with its neighbours moved out or in, with a bond broken in either of two ways, and shaken. r²SCAN then relaxed the lowest few there, each with the symmetry that it nearly had, and the best once more with no symmetry and a bond stretched. The lowest, and up to three others that might be lower at this concentration, were then relaxed in this cell. A form with less symmetry is taken only if it's lower by about 0.03 eV. In r²SCAN, a dopant whose valence differs from the replaced atom's began with a moment, and unless one is given lost it, or was lower without it. A hybrid's own relaxation, which wasn't run, might trap a carrier that this leaves free.", "known_error": "The search can miss a lower form for a dopant with two or more spare electrons. ", "site": "Si site, beside 4 C", "point_group": "mm2", "keeps_the_site's_symmetry": false, "dopant's_move_ang": 0.47, "bonds_ang": ["C 1.557", "C 1.557", "C 2.455", "C 2.455"], "moment_bohr_magnetons": 2.0, "the_replaced_atom's_bonds_ang": ["C 1.887", "C 1.887", "C 1.887", "C 1.887"], "atoms_near_the_dopant_ang": ["O 0.000 0.000 0.000", "C 0.691 -0.987 -0.987", "C 0.691 0.987 0.987", "C -1.735 -1.228 1.228", "C -1.735 1.228 -1.228", "Si 1.739 2.179 -0.026", "Si 1.739 -0.026 2.179", "Si 1.739 0.026 -2.179", "Si 1.739 -2.179 0.026", "Si -0.490 2.114 2.114", "Si -0.490 -2.114 -2.114", "Si -0.464 -2.168 2.168", "Si -0.464 2.168 -2.168", "C 2.832 1.092 -1.092", "C 2.832 -1.092 1.092", "Si -2.680 0.009 2.195", "Si -2.680 2.195 0.009", "Si -2.680 -0.009 -2.195", "Si -2.680 -2.195 -0.009", "C 0.602 -3.259 1.066", "C 0.602 1.066 -3.259", "C 0.602 3.259 -1.066", "C 0.602 -1.066 3.259"], "other_forms": [{"energy_over_it_eV": 0.41, "site": "Si site, beside 4 C", "point_group": "3m", "keeps_the_site's_symmetry": false, "dopant's_move_ang": 0.34, "bonds_ang": ["C 1.501", "C 2.168", "C 2.168", "C 2.168"]}, {"energy_over_it_eV": 0.55, "site": "Si site, beside 4 C", "point_group": "-43m", "keeps_the_site's_symmetry": true, "dopant's_move_ang": 0.0, "bonds_ang": ["C 1.946", "C 1.946", "C 1.946", "C 1.946"]}]}, "lattice_strain": {"method": "r²SCAN in VASP 6.6.1 (our patched build): the doped cell's stress, less the undoped cell's and corrected for the plane waves' cutoff and the forces left on its atoms, over the host's stiffness. This is the strain that would free the cell, to first order, averaged over the dopant's orientations. It includes the free carriers' own effect. The bands below are at the undoped lattice, and the gap's further change is the undoped host's under this strain, in r²SCAN.", "known_error": "Against measured lattices, for 17 dopants in Si, Ge, diamond, GaAs, GaSb and two oxides, the median error in the strain over the dopants' density was 0.25 Å³, or 9%, with every sign right, which passed our check. In those oxides, Nb's in SrTiO₃ was 1% too large, and Sn's in In₂O₃ 37% too small. It has no layered host.", "mean_linear_strain_percent": 0.12, "linear_strain_over_the_dopants'_density_ang3": 0.4, "gap's_further_change_eV": 0.002}, "bands": {"method": "Each method is a self-consistent run in VASP 6.6.1 (our patched build) on the structure above, with a Gaussian smearing of 0.08 eV and no spin–orbit coupling. Our own script unfolds its orbitals by projecting them on the host's Bloch states. A doped cell's band edge is where most of the weight of the host's edge state has gone, so the dopant's own states may lie in the gap beyond it. Where the dopant splits degenerate states, an edge or valley is the mean of those that fold onto one k-point of the cell. Changes are from the same cell with no dopant, and an edge's own shift is against the mean potential at the cores of the host's atoms beyond the dopant's neighbours. A share on an atom is that of the weight within all the atoms' spheres. Carriers count as free where over half of their orbital (or 35%, if that gives a whole number of them) lies on the host's few states nearest the edge, or nearly all on its nearest dozen, and the edge itself holds some. Two filled orbitals that share one such state evenly count as one. The plane waves reach 430 eV, with the PAW files C_GW, O_GW and Si_GW. The array folds host states near the conduction edge onto each other, and the dopant's self-consistent potential mixes them. The scattering potential is the root-mean-square matrix element between those that first become nearly level, about 0.00 eV from the edge and 1.44 Å⁻¹ apart, times the cell's volume. Where a second band is nearly level at the same wavevector, the mean includes the element with it too, which may be zero by symmetry. In the Born approximation the rate of scattering between them goes as its square. It isn't a mobility, and says nothing of scattering between other states. It's left out where the dopant mixes them strongly with further levels. Levels are from the doped cell's valence edge, and their ranges are over the k-points that were run. The dopant's own are the states with over a quarter of their weight on it, within the energies that were looked at. For these levels, an edge that isn't well defined is taken as the undoped cell's, aligned by the potential at the cores, or, in a cell with no free carriers or partly filled band, as its lowest empty level, if that is higher.", "known_error": "Which of a dopant's carriers are bound, and its own levels, weren't checked against measurements, and one dopant in a cell can't be a mixture of charge states. Mo on 6.25% of In₂O₃'s In sites has no free electrons here in HSE06, though measured Mo-doped films have 2 to 5×10²⁰ cm⁻³. In our tests on F in ZnO and Al in Si, a cutoff of 620 eV with finer grids moved the meta-GGAs' change of gap, Fermi level and mass by at most 1%. For Al in 54 atoms of Si, a finer k-mesh moved HSE06's by 3%, 1% and under 1%. The array's shape matters. For 147 dopants in two shapes of cell, scaled to one concentration, r²SCAN's change of gap differed by a median of 0.012 eV (28% of it), and for one in ten by over 0.04 eV, or more than its own size.", "HSE06, a screened hybrid": {"k_mesh": "3×3×3, through Γ", "spin": "It was started with a moment, and the array's moments are all parallel. An edge's level is the two spins' mean.", "outcome": "It gives no free carriers.", "moment_bohr_magnetons": {"cell": 2.0, "in_the_dopant's_sphere": 0.12, "in_its_neighbours'": 0.79}, "undoped_gap_eV": 2.223, "conduction_edge": {"shift_eV": 0.423, "weight_kept_percent": 85, "on_the_dopant_percent": 2.2, "split_in_the_minority_spin_between": [{"shift_eV": 0.37, "weight_percent": 30}, {"shift_eV": 0.43, "weight_percent": 55}], "minority_spin_over_majority_eV": -0.027}, "valence_edge": {"note": "It isn't well defined, since the dopant spreads its weight over levels that lie well apart.", "split_in_the_majority_spin_between": [{"shift_eV": -0.261, "weight_percent": 29}, {"shift_eV": -0.014, "weight_percent": 44}, {"shift_eV": 0.368, "weight_percent": 16}]}, "gap_between_the_cell's_filled_and_empty_bands_at_the_k_points_run_eV": 1.444, "conduction_band_at_the_level_that_one_electron_for_each_dopant_would_reach": {"slope_over_the_undoped_band's": 0.87, "at_each_pair_of_k_points": [0.89, 0.86], "with_only_the_seven_nearest_put_down_to_the_array": 0.79, "with_the_array's_own_slowing": 0.78, "weight_kept_percent": 70, "on_the_dopant_percent": 7.0, "mostly_in_its_shell": "p", "on_the_replaced_atom_when_undoped_percent": 4.7}, "scattering_potential_for_electrons_eV_ang3": 22.0, "impurity_bands_in_the_gap": [{"spin": "majority", "mean_eV": 0.45, "range_eV": [0.3, 0.6], "filled_percent": 100, "on_the_dopant_percent": 18, "on_its_neighbours_percent": 45, "can_hold_electrons": 1}, {"spin": "minority", "mean_eV": 2.29, "range_eV": [2.04, 2.46], "filled_percent": 0, "on_the_dopant_percent": 9, "on_its_neighbours_percent": 45, "can_hold_electrons": 1}], "energies_looked_at_eV": [-1.1, 6.1]}, "r²SCAN, a meta-GGA": {"k_mesh": "6×6×6, shifted off Γ", "spin": "It was started with a moment, and the array's moments are all parallel. An edge's level is the two spins' mean.", "outcome": "It gives no free carriers.", "moment_bohr_magnetons": {"cell": 2.0, "in_the_dopant's_sphere": 0.13, "in_its_neighbours'": 0.8}, "undoped_gap_eV": 1.72, "conduction_edge": {"shift_eV": 0.404, "weight_kept_percent": 82, "on_the_dopant_percent": 2.5, "split_in_the_minority_spin_between": [{"shift_eV": 0.348, "weight_percent": 29}, {"shift_eV": 0.402, "weight_percent": 53}], "minority_spin_over_majority_eV": -0.042}, "valence_edge": {"note": "It isn't well defined, since the dopant spreads its weight over levels that lie well apart.", "split_in_the_majority_spin_between": [{"shift_eV": -0.248, "weight_percent": 29}, {"shift_eV": 0.004, "weight_percent": 30}, {"shift_eV": 0.05, "weight_percent": 14}, {"shift_eV": 0.373, "weight_percent": 15}]}, "gap_between_the_cell's_filled_and_empty_bands_at_the_k_points_run_eV": 0.659, "conduction_band_at_the_level_that_one_electron_for_each_dopant_would_reach": {"slope_over_the_undoped_band's": 0.86, "at_each_pair_of_k_points": [0.86, 0.86], "with_only_the_seven_nearest_put_down_to_the_array": 0.77, "with_the_array's_own_slowing": 0.76, "weight_kept_percent": 68, "on_the_dopant_percent": 8.5, "mostly_in_its_shell": "p", "on_the_replaced_atom_when_undoped_percent": 4.7}, "scattering_potential_for_electrons_eV_ang3": 22.0, "impurity_bands_in_the_gap": [{"spin": "majority", "mean_eV": 0.5, "range_eV": [0.36, 0.7], "filled_percent": 100, "on_the_dopant_percent": 22, "on_its_neighbours_percent": 44, "can_hold_electrons": 1}, {"spin": "minority", "mean_eV": 1.65, "range_eV": [1.36, 1.83], "filled_percent": 0, "on_the_dopant_percent": 9, "on_its_neighbours_percent": 45, "can_hold_electrons": 1}], "energies_looked_at_eV": [-1.0, 5.6]}, "TASK, a meta-GGA made for band gaps": {"k_mesh": "6×6×6, shifted off Γ", "spin": "It was started with a moment, and the array's moments are all parallel. An edge's level is the two spins' mean.", "outcome": "It gives no free carriers.", "moment_bohr_magnetons": {"cell": 2.0, "in_the_dopant's_sphere": 0.14, "in_its_neighbours'": 0.86}, "undoped_gap_eV": 1.99, "conduction_edge": {"shift_eV": 0.434, "weight_kept_percent": 80, "on_the_dopant_percent": 2.4, "split_in_the_minority_spin_between": [{"shift_eV": 0.378, "weight_percent": 49}, {"shift_eV": 0.455, "weight_percent": 31}], "minority_spin_over_majority_eV": -0.053}, "valence_edge": {"note": "It isn't well defined, since the dopant spreads its weight over levels that lie well apart.", "split_in_the_majority_spin_between": [{"shift_eV": -0.28, "weight_percent": 29}, {"shift_eV": 0.004, "weight_percent": 30}, {"shift_eV": 0.079, "weight_percent": 15}, {"shift_eV": 0.421, "weight_percent": 14}]}, "gap_between_the_cell's_filled_and_empty_bands_at_the_k_points_run_eV": 0.762, "conduction_band_at_the_level_that_one_electron_for_each_dopant_would_reach": {"slope_over_the_undoped_band's": 0.85, "at_each_pair_of_k_points": [0.83, 0.86], "with_only_the_seven_nearest_put_down_to_the_array": 0.75, "with_the_array's_own_slowing": 0.74, "weight_kept_percent": 68, "on_the_dopant_percent": 8.9, "mostly_in_its_shell": "p", "on_the_replaced_atom_when_undoped_percent": 4.7}, "impurity_bands_in_the_gap": [{"spin": "majority", "mean_eV": 0.08, "range_eV": [-0.17, 0.3], "filled_percent": 100, "on_the_dopant_percent": 15, "on_its_neighbours_percent": 42, "can_hold_electrons": 1}, {"spin": "majority", "mean_eV": 0.57, "range_eV": [0.41, 0.77], "filled_percent": 100, "on_the_dopant_percent": 22, "on_its_neighbours_percent": 44, "can_hold_electrons": 1}, {"spin": "minority", "mean_eV": 1.84, "range_eV": [1.54, 2.03], "filled_percent": 0, "on_the_dopant_percent": 9, "on_its_neighbours_percent": 46, "can_hold_electrons": 1}], "energies_looked_at_eV": [-1.0, 5.9]}, "LAK, a meta-GGA made for gaps and bonding": {"k_mesh": "6×6×6, shifted off Γ", "spin": "It was started with a moment, and the array's moments are all parallel. An edge's level is the two spins' mean.", "outcome": "It gives no free carriers.", "moment_bohr_magnetons": {"cell": 2.0, "in_the_dopant's_sphere": 0.13, "in_its_neighbours'": 0.82}, "undoped_gap_eV": 2.134, "gap_change_eV": 0.413, "conduction_edge": {"shift_eV": 0.391, "weight_kept_percent": 83, "on_the_dopant_percent": 2.3, "split_in_the_minority_spin_between": [{"shift_eV": 0.339, "weight_percent": 29}, {"shift_eV": 0.394, "weight_percent": 53}], "minority_spin_over_majority_eV": -0.034}, "valence_edge": {"shift_eV": -0.022, "weight_kept_percent": 76, "on_the_dopant_percent": 7.0, "split_in_the_majority_spin_between": [{"shift_eV": -0.256, "weight_percent": 29}, {"shift_eV": 0.016, "weight_percent": 30}, {"shift_eV": 0.104, "weight_percent": 17}, {"shift_eV": 0.485, "weight_percent": 11}], "minority_spin_over_majority_eV": 0.09}, "gap_between_the_cell's_filled_and_empty_bands_at_the_k_points_run_eV": 0.928, "conduction_band_at_the_level_that_one_electron_for_each_dopant_would_reach": {"slope_over_the_undoped_band's": 0.85, "at_each_pair_of_k_points": [0.85, 0.85], "with_only_the_seven_nearest_put_down_to_the_array": 0.75, "with_the_array's_own_slowing": 0.74, "weight_kept_percent": 67, "on_the_dopant_percent": 8.5, "mostly_in_its_shell": "p", "on_the_replaced_atom_when_undoped_percent": 4.8}, "scattering_potential_for_electrons_eV_ang3": 21.0, "impurity_bands_in_the_gap": [{"spin": "majority", "mean_eV": 0.16, "range_eV": [-0.07, 0.36], "filled_percent": 100, "on_the_dopant_percent": 15, "on_its_neighbours_percent": 44, "can_hold_electrons": 1}, {"spin": "majority", "mean_eV": 0.64, "range_eV": [0.5, 0.83], "filled_percent": 100, "on_the_dopant_percent": 22, "on_its_neighbours_percent": 45, "can_hold_electrons": 1}, {"spin": "minority", "mean_eV": 2.03, "range_eV": [1.76, 2.2], "filled_percent": 0, "on_the_dopant_percent": 9, "on_its_neighbours_percent": 46, "can_hold_electrons": 1}], "energies_looked_at_eV": [-1.0, 6.0], "notes": ["The cell's own gap is narrower than that between these edges, since other states lie between them."]}, "agreement": "The methods agree on the number of free carriers."}, "run_times": ["PBEsol relaxation of a doped cell in VASP, 6 runs (64 atoms): 263 to 667 s each on 8 vCPUs (AMD EPYC).", "r²SCAN relaxation of a doped cell in VASP, 6 runs (32 to 64 atoms): 334 to 1,147 s each on 16 vCPUs (AMD EPYC, Intel Xeon).", "r²SCAN relaxation of a doped cell in VASP (64 atoms): 1,406 s on 32 vCPUs (Intel Xeon).", "r²SCAN relaxation of a doped cell in VASP, 2 runs (32 atoms): 256 to 389 s each on 8 vCPUs (AMD EPYC).", "r²SCAN stress of the doped cell in VASP (32 atoms): 1,148 s on 16 vCPUs (AMD EPYC).", "r²SCAN stress of the undoped cell in VASP (32 atoms): 257 s on 8 vCPUs (AMD EPYC).", "r²SCAN bands of the doped cell in VASP (32 atoms): 442 s on 16 vCPUs (Intel Xeon).", "r²SCAN bands of the undoped cell in VASP (32 atoms): 164 s on 16 vCPUs (AMD EPYC).", "TASK bands of the doped cell in VASP (32 atoms): 670 s on 16 vCPUs (AMD EPYC).", "TASK bands of the undoped cell in VASP (32 atoms): 177 s on 16 vCPUs (AMD EPYC).", "LAK bands of the doped cell in VASP (32 atoms): 554 s on 16 vCPUs (AMD EPYC).", "LAK bands of the undoped cell in VASP (32 atoms): 144 s on 16 vCPUs (AMD EPYC).", "HSE06 bands of the doped cell in VASP (32 atoms): 1,427 s on 32 vCPUs (Intel Xeon).", "HSE06 bands of the undoped cell in VASP (32 atoms): 540 s on 32 vCPUs (Intel Xeon)."]}